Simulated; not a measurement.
{"formula": "Fe2NiRuP2", "space_group": "Pmc2_1", "property": "band gap", "method": {"name": "HSE06, without phonons or spin–orbit coupling", "program": "dft", "known_error": "In our tests HSE06 closed several narrow gaps, of up to 0.3 eV, and an optical one of 0.75 eV. A zero can also be false where the real crystal has a lower symmetry."}, "notes": ["The run keeps the crystal's symmetry, so it could miss a gap that needs orbitals or charges to order.", "The remaining notes are on the crystal's structure and ground state.", "r²SCAN puts the magnetic metals Cr, Fe and Co too low in energy beside many of their compounds, so one that has been made can seem unstable, most of all where that element is among its competing phases.", "r²SCAN can give a metal moments that are too large, or that the real one lacks, and can choose the wrong order."], "values": {"band_gap_eV": 0.0}, "structure": {"cell": {"a": 3.569, "b": 6.604, "c": 5.783}, "sites": [["Fe", "2a", 0, 0.0739, 0], ["Fe", "2b", 0.5, 0.1815, 0.335], ["Ni", "2a", 0, 0.3194, 0.6068], ["Ru", "2b", 0.5, 0.408, 0.9427], ["P", "2a", 0, 0.3612, 0.2224], ["P", "2b", 0.5, 0.1254, 0.7081]], "relaxed_in": "r²SCAN", "starting_structure": "a calculated one from the Open Quantum Materials Database"}, "ground_state": {"method": "r²SCAN", "program": "dft", "energy_above_hull_meV_per_atom": 22, "band_gap_eV": 0.0, "magnetic_order": "ferromagnetic"}, "notes_on_the_results": {"notes": ["Neither spin has a gap at the Fermi level in HSE06."]}, "run_times": {"this_property": ["HSE06 single point with band energies (12 atoms, 108 k-points, bands at 16 k-points, spin-polarised): 93 s on 16 vCPUs (AMD EPYC).", "HSE06 single point (12 atoms, 108 k-points, spin-polarised): 63 s on 16 vCPUs (AMD EPYC).", "Together these used 42 vCPU-minutes."]}}